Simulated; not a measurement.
{"formula": "CeScS3", "space_group": "Pnma", "property": "a calculation that gave no result", "of": {"calculation": "harmonic phonons", "settings": {"functional": "r2SCAN", "listed": true}}, "method": {"name": "harmonic phonons, for the crystal as relaxed in r²SCAN", "program": "dft"}, "notes": ["The remaining notes are on the crystal's structure and ground state.", "r²SCAN leaves the 4f electron of trivalent Ce at the Fermi level, which can make an insulator a metal. A partly filled 4f shell has several states in r²SCAN, and a calculation can end in one that is up to 0.1 eV per atom above the lowest.", "r²SCAN can choose the wrong magnetic order, or give one to a crystal that really has none."], "caution": "The crystal's structure or ground state is in some doubt; see the notes after the results.", "structure": {"cell": {"a": 7.184, "b": 9.58, "c": 6.533}, "sites": [["Ce", "4c", 0.0964, 0.25, 0.4659], ["Sc", "4a", 0, 0, 0], ["S", "4c", 0.4636, 0.25, 0.6245], ["S", "8d", 0.188, 0.5605, 0.6796]], "relaxed_in": "r²SCAN", "starting_structure": "a calculated one from the Materials Project"}, "ground_state": {"method": "r²SCAN", "program": "dft", "energy_above_hull_meV_per_atom": 0, "magnetic_order": "antiferromagnetic", "kind_of_order_is_decided_in_this_method": false}, "notes_on_the_results": {"notes": ["It was stopped before it finished.", "The remaining notes are on the crystal's structure and ground state.", "The magnetic order is undecided, since the lowest states are too close to rank with confidence.", "The gap depends on the order: in r²SCAN and on the same k-points, another state, with a net moment of 0.5 μB per formula unit, has a gap that is 0.12 eV narrower.", "Beside the open 4f shell of trivalent Ce, the gap in r²SCAN usually opens at the 4f levels, and one of this size was typically a third of HSE06's in our tests."]}, "run_times": {"this_calculation": ["r²SCAN single point, 47 runs (spin-polarised): from 3.5 min (20 atoms, 192 k-points) to 98 min (40 atoms, 96 k-points) on 16 vCPUs (AMD EPYC), summing to 35 h.", "r²SCAN single point (20 atoms, 192 k-points, spin-polarised): 34 min on 32 vCPUs (AMD EPYC).", "r²SCAN single point, with its SCF unconverged, 76 runs (spin-polarised): from 14 min (20 atoms, 192 k-points) to 95 min (40 atoms, 96 k-points) on 16 vCPUs (AMD EPYC), summing to 70 h.", "PBEsol+U single point, 4 runs (20 atoms, spin-polarised): from 43 s (18 k-points, light settings) to 2.4 min (24 k-points) on 4 vCPUs (AMD EPYC), summing to 5.4 min.", "PBEsol+U single point (20 atoms, 96 k-points, spin-polarised): 52 s on 16 vCPUs (AMD EPYC).", "PBEsol+U search for the lowest filling of the orbitals, 2 runs (20 atoms, 8 k-points, spin-polarised, light settings): 31 to 65 s each on 4 vCPUs (AMD EPYC).", "PBEsol+U relaxation (20 atoms, 24 k-points, spin-polarised, 6 steps): 2.1 min on 16 vCPUs (AMD EPYC).", "PBEsol+U single point with band energies, 2 runs (20 atoms, 96 k-points, spin-polarised): 71 s (bands at 21 k-points) and 88 s (bands at 57 k-points) on 16 vCPUs (AMD EPYC).", "PBEsol+U DFPT permittivity and Born charges with their ground state (20 atoms, 36 k-points, 384-point k-mesh for the field's response in a reduced basis, spin-polarised): 7.1 min on 16 vCPUs (AMD EPYC).", "Together these used 1705 vCPU-hours."]}}